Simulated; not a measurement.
{"step": "cyclo[C(CC)CHCHCHCH]* → CHCHCHCHCCC*", "covered_by": "O*, 12 in the cell, or 10.7 a nm²", "face": "Mo(110)", "about": "Part of a network of reactions for the thermal atomic layer deposition of Mo on itself. The slab was cut from the crystal at rev-vdW-DF2's lattice (a = 3.149 Å), and is 6.7 Å thick, with its lowest 50% of atoms held. In rev-vdW-DF2's tests of this slab with Cl, CO and an adatom, a finer k-mesh than the energies' moved an energy of adsorption by up to 0.03 eV (1.5%), a wider cell (where the site was the same) by 0.02 eV (0.8%), and more held layers by 0.02 eV (0.9%), where the percentages are of those energies' mean size. ", "method": "Plane-wave PAW DFT in our DFT code. rev-vdW-DF2 made the structures and vibrations, from starts that learned potentials proposed, and r²SCAN+rVV10, optB88-vdW and RPBE are single points on those structures. optB88-vdW is close kin to rev-vdW-DF2, so their agreement shows little. RPBE has no dispersion, so it binds large fragments too weakly, to the slab and to each other. A star marks what is adsorbed. Energies are electronic, with no zero-point energy unless they say so. PET-MAD ran with D3 dispersion. The slab is Mo64, with its lowest 32 atoms held, in a cell of 1.12 nm² by 22.5 Å, with a dipole correction. Its k-mesh is 2×2 shifted for structures and 3×3 for energies, which are extrapolated from a Gaussian smearing of 0.2 eV. Each energy had a search for lower electronic states. rev-vdW-DF2's also tested for a magnet, and the other methods have spin only where it found one. In a bond or a structure the slab's atoms are marked (s) and the layer's (l), and z is from the slab's highest atom under the layer alone. Atoms count as bonded within 1.22 times the sum of their covalent radii plus 0.1 Å, and hollows of different stacking aren't told apart. Wavenumbers are with the slab held still, so by the reduced mass the stretch of a bond to one of its atoms is too low, by up to about half where that atom is much the lighter. The layer is held still too, so the stretch of a heavy atom's bond to one of its light atoms can be several times too low. The layer's copies are spectators, and whatever the equation names is added to them. Every structure has that same count, which stay whole on the slab but are arranged anew, and its energy is taken against the layer alone, as its own search arranged it, which needn't be the lowest way. What is added can squeeze the spectators into the rest of a small cell, which can cost more than on a wide face at this coverage. Only a metal atom that is added, bare or in a complex, may bond to spectators, and not if one of its ligands is their like. Any other bond to one counts as another species, and so as another step. Whether such a layer would form, or last at a process's temperature, isn't tested here. Each reactant and product is at its lowest found, in a cell of its own with the whole layer.", "the_layer_alone_in_rev-vdW-DF2": {"copies_by_their_bonds": {"O to 3 Mo": 11, "O to 4 Mo": 1}}, "search": "The learned potential PET-MAD began 18 scans and 40 guesses with the bonds half made, tried tops in 80 further arrangements of the spectators, and refined the lowest. Another search began from a low pose of cyclo[C(CC)CHCHCHCH]* that DFT had relaxed. DFT tried only the lowest few paths, and a lower one may exist. Moves between sites, of the spectators too, are taken to be faster than the step.", "known_errors": ["Against 15 barriers of small molecules on Ru, Rh, Ir and NiAl, derived from measurements (three are those of functionals that match molecular beams, one of them RPBE), the mean absolute error was 0.41 eV (46% of the mean size) in rev-vdW-DF2, 0.50 (55%) in r²SCAN+rVV10, 0.35 (39%) in optB88-vdW and 0.16 (18%) in RPBE. On average rev-vdW-DF2 put the 7 from the gas 0.56 eV (77%) too low, the 5 splittings on the surface 0.29 eV (31%) too low and the 3 recombinations 0.28 eV (22%) too high. In rev-vdW-DF2, 29 differences between them of over 0.2 eV (0.87 on average) were 58% off, and 86% had the right sign. So rev-vdW-DF2 missed our pass mark (0.2 eV and 25%, with differences under 50% off and 85% right in sign). RPBE met it. Trends between faces are barely tested. No measured case had a halogen, a precursor or a large ligand, or was on Mo or a silicide.", "That check is of clean faces. Among spectators only two values were checked, water's binding among O on Ru and CO's barrier to burning among O on Rh (with 0.44 of a layer, against the measured 0.5), and the mean absolute error was 0.18 eV (20% of the mean size) in rev-vdW-DF2, 0.33 (37%) in r²SCAN+rVV10, 0.18 (21%) in optB88-vdW and 0.27 (30%) in RPBE. These are too few for a pass.", "A lower arrangement may exist. A fragment that is no step's reactant has seldom had such a start.", "Of 161 random states and tops on covered faces, a search twice as long from another seed found one lower by over 0.1 eV for 29 (18%), by 1.12 eV at most, and only a higher one for 25. It found one for 1 of the 2 that had none.", "In 14 random cases with no spin in the narrower cells, VASP's r²SCAN+rVV10 gave the saddles' heights over their two ends within 0.008 eV of this program's on average (1.0% of their mean size), and 0.04 eV at worst."], "outcome": "The top is a saddle that was converged on DFT's forces, with a negative curvature along its mode. DFT relaxations from its two sides gave the structures before and after it. Those could stop at 0.05 eV/Å, so either may be a shelf and no true minimum.", "top_above_the_reactants_eV": {"covered": {"rev-vdW-DF2": 1.41, "r²SCAN+rVV10": 1.47, "optB88-vdW": 1.44, "RPBE": 1.55, "range": "0.14 eV, 10% of their mean size (0.06 eV without RPBE)"}, "clean": {"rev-vdW-DF2": 0.93, "r²SCAN+rVV10": 0.94, "optB88-vdW": 0.98, "RPBE": 0.97}}, "top_above_the_products_eV": {"covered": {"rev-vdW-DF2": 0.87, "r²SCAN+rVV10": 0.99, "optB88-vdW": 0.88, "RPBE": 1.03, "range": "0.16 eV, 17% of their mean size (0.12 eV without RPBE)"}, "clean": {"rev-vdW-DF2": 1.06, "r²SCAN+rVV10": 1.15, "optB88-vdW": 1.07, "RPBE": 1.07}}, "reaction_energy_eV": {"covered": {"rev-vdW-DF2": 0.55, "r²SCAN+rVV10": 0.48, "optB88-vdW": 0.55, "RPBE": 0.52, "range": "0.07 eV, 13% of their mean size (0.07 eV without RPBE)", "signs": "agree"}, "clean": {"rev-vdW-DF2": -0.13, "r²SCAN+rVV10": -0.21, "optB88-vdW": -0.09, "RPBE": -0.11}}, "rise_of_the_top_from_the_clean_face_eV": {"rev-vdW-DF2": 2.88, "r²SCAN+rVV10": 3.07, "optB88-vdW": 2.89, "RPBE": 3.57, "range": "0.69 eV, 22% of their mean size (0.19 eV without RPBE)", "signs": "agree"}, "rates": {"about": "By transition-state theory, at kT/h over the highest in free energy of the top and the two sides, with no tunnelling, diffusion or count of equivalent paths. Where two fragments meet, a constant is per site, and is to be multiplied by both coverages. The adsorbate's atoms vibrate harmonically on a rigid slab, with imaginary modes and those under 50 cm⁻¹ raised to that, which understates the entropy of what is loosely bound. They leave out the layer's own vibrations and the entropy of its arrangements.", "°C": [200, 300, 400], "forward": {"rev-vdW-DF2_zero_point_change_to_the_top_eV": -0.08, "rev-vdW-DF2_prefactor_over_the_top_at_300_°C_per_s": "9.4e+12", "log10_rate_constant_per_s": {"rev-vdW-DF2": [-1.3, 1.3, 3.1], "r²SCAN+rVV10": [-1.9, 0.7, 2.6], "optB88-vdW": [-1.5, 1.1, 2.9], "RPBE": [-2.7, 0.1, 2.1], "range": [1.4, 1.2, 1.0], "range_without_RPBE": [0.6, 0.6, 0.5]}}, "backward": {"rev-vdW-DF2_zero_point_change_to_the_top_eV": -0.03, "rev-vdW-DF2_prefactor_over_the_top_at_300_°C_per_s": "7.2e+12", "log10_rate_constant_per_s": {"rev-vdW-DF2": [3.9, 5.5, 6.6], "r²SCAN+rVV10": [2.6, 4.4, 5.7], "optB88-vdW": [3.7, 5.3, 6.5], "RPBE": [2.2, 4.1, 5.4], "range": [1.7, 1.4, 1.2], "range_without_RPBE": [1.3, 1.1, 0.9]}}}, "in_rev-vdW-DF2": {"apart": {"cyclo[C(CC)CHCHCHCH]*": "C to 4 Mo; C to 2 Mo; C to 1 Mo (×4)", "CHCHCHCHCCC*": "C to 3 Mo (×3); C to 2 Mo (×2); C to 1 Mo (×2)"}, "along_the_path": {"before": {"eV_against_the_top_on_the_structures_mesh": -0.95, "parting_C3–C10_Å": 1.45, "bonded": "C to 4 Mo; C to 2 Mo; C to 1 Mo (×4)"}, "top": {"eV_against_the_top_on_the_structures_mesh": 0.0, "parting_C3–C10_Å": 2.0, "bonded": "C to 4 Mo; C to 2 Mo (×2); C to 1 Mo (×3); C to 3 Mo"}, "after": {"eV_against_the_top_on_the_structures_mesh": -0.44, "parting_C3–C10_Å": 2.6, "bonded": "C to 4 Mo; C to 2 Mo; C to 3 Mo (×2); C to 1 Mo (×3); H to 1 Mo"}}, "at_the_top": {"bonds_to_the_slab_Å": {"C1–Mo(s)": [2.11, 2.13, 2.22, 2.27], "C2–Mo(s)": [2.21, 2.28], "C3–Mo(s)": [2.17, 2.55], "C4–Mo(s)": [2.27], "C6–Mo(s)": [2.57], "C8–Mo(s)": [2.33], "C10–Mo(s)": [2.24, 2.35, 2.57]}, "own_bonds_Å": {"C1–C2": 1.34, "C2–C3": 1.36, "C3–C4": 1.41, "C4–C6": 1.43, "C6–C8": 1.43, "C8–C10": 1.41}, "bader_charge_e": -1.52, "bader_charges_e": {"C1": -0.67, "C2": -0.32, "C3": -0.22, "C4": -0.08, "C6": -0.14, "C8": -0.07, "C10": -0.44}, "work_function_eV": {"the_layer_alone": 5.94, "with_it": 5.13}, "wavenumbers_cm-1": "383i 148 200 264 288 364 372 381 399 496 523 560 569 578 755 787 812 860 921 949 1001 1057 1090 1184 1234 1352 1374 1413 1636 2912 3095 3109 3118", "to_the_nearest_spectators_Å": ["C8–O(l) 2.38", "C4–O(l) 2.50", "C10–O(l) 2.65"], "structure_Å": "C1 0.00 0.00 0.87; C2 -0.06 -1.08 1.67; C3 0.53 -2.29 1.84; C4 0.16 -3.57 2.29; H5 -0.78 -3.76 2.79; C6 1.25 -4.51 2.28; H7 1.15 -5.51 2.69; C8 2.51 -3.82 2.28; H9 3.36 -4.21 2.84; C10 2.52 -2.51 1.76; H11 3.17 -1.78 2.28; Mo(s) -1.37 1.23 -0.16; Mo(s) -1.39 -1.47 -0.05; Mo(s) 1.38 1.24 -0.18; Mo(s) 1.47 -1.52 0.05; Mo(s) 0.02 -4.05 0.07; Mo(s) 2.76 -4.02 -0.02; Mo(s) 4.15 -1.42 0.10; O(l) 4.15 -5.03 1.06; O(l) -1.48 -5.04 1.11; O(l) 2.79 -0.02 0.87"}}, "run_times": ["a search for a fragment's layers with the learned potential PET-MAD (89 atoms): 1,288 s on 16 vCPUs (AMD EPYC).", "anneals by molecular dynamics, and relaxations with a learned potential, and not DFT (76 atoms): 125 s on one shared H100.", "relaxations with a learned potential, and not DFT (76 atoms): 2 s on one shared H100.", "rev-vdW-DF2 relaxation of a slab in our DFT code, 5 runs (76 atoms): 40 to 263 s each on 16 vCPUs (AMD EPYC, Intel Xeon).", "rev-vdW-DF2 single point on a slab in our DFT code, with a search for lower electronic states, 3 runs (76 to 87 atoms): 17 to 341 s each on 16 vCPUs (AMD EPYC).", "a search for a fragment's poses with the learned potential PET-MAD (75 atoms): 314 s on 16 vCPUs (AMD EPYC).", "a search for a step's saddles with the learned potential PET-MAD, 3 runs (75 to 87 atoms): 770 to 1,052 s each on 16 vCPUs (AMD EPYC, Intel Xeon).", "a search for a fragment's poses among spectators with the learned potential PET-MAD (87 atoms): 426 s on 16 vCPUs (AMD EPYC).", "rev-vdW-DF2 search for a saddle and its ends in our DFT code, with the learned potential PET-MAD choosing the steps, 2 runs (87 atoms): 1,450 to 2,399 s each on 16 vCPUs (Intel Xeon).", "r²SCAN+rVV10 single point on a slab in our DFT code, with a search for lower electronic states, 2 runs (76 to 87 atoms): 117 to 231 s each on 16 vCPUs (AMD EPYC).", "optB88-vdW single point on a slab in our DFT code, with a search for lower electronic states, 2 runs (76 to 87 atoms): 35 to 55 s each on 16 vCPUs (AMD EPYC).", "RPBE single point on a slab in our DFT code, with a search for lower electronic states, 2 runs (76 to 87 atoms): 31 to 48 s each on 16 vCPUs (AMD EPYC).", "rev-vdW-DF2 force constants of an adsorbate by finite differences in our DFT code, 2 runs (87 atoms): 442 to 1,127 s each on 16 vCPUs (AMD EPYC)."]}